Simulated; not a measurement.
{"formula": "Rb3TlCl6", "space_group": "P2_1/c", "property": "orbital make-up of the electronic states", "method": {"name": "r²SCAN+rVV10, with Löwdin's projections of the states", "program": "our DFT code", "known_error": "In our tests on 61 crystals, our DFT code and VASP agreed within 0.05 eV on a centre and 1 point on a share nine times in ten, but another choice of orbitals often changes a share by 10 to 60% of itself, and typically moves a centre by 0.1 eV, or by 0.3 for an early metal's d and 0.7 for a metal's p."}, "notes": ["Our DFT code projects the states on free atoms' orbitals, made orthogonal by Löwdin's method, and our own script averages over energy, so counts and shares are approximate.", "A shell's centre is the mean energy of the middle 80% of its filled states, over all its element's atoms, and its marks are the means around their 10% and 90% points. Its count includes its share of the bonds, so a formally empty shell has one too.", "Energies are from the valence-band top, and states are counted down to −17 eV. A shell may have gaps between its marks, so its centre is a mean and needn't be a level. Weight in a distant band can pull a mark far out, and the centre too.", "The shares of the highest filled and the lowest empty state are means over any states that are degenerate with them. Those within 0.3 eV can differ, since a flatter band nearby can outweigh that state.", "The rest of the states lies in shells that aren't named, such as most elements' outer s, or in no orbital, as between the atoms. Most metals' empty p shells aren't projected on, so their neighbours' counts and shares take in part of that weight.", "These states are calculated without spin–orbit coupling, which would split Rb 4p and Tl 6p.", "The remaining notes are on the crystal's structure and ground state.", "The gap of a halide in r²SCAN+rVV10 is typically 25 to 35% too narrow, by our tests."], "values": {"filled_shells": {"Rb 4p": {"electrons_per_atom": 6.0, "centre_eV": -8.4, "lower_mark_eV": -8.5, "upper_mark_eV": -8.3}, "Tl 6s": {"electrons_per_atom": 1.0, "centre_eV": -5.39, "lower_mark_eV": -12.2, "upper_mark_eV": -4.8}, "Tl 6p": {"electrons_per_atom": 1.3, "centre_eV": null, "lower_mark_eV": null, "upper_mark_eV": -1.9}, "Cl 3p": {"electrons_per_atom": 5.6, "centre_eV": -0.91, "lower_mark_eV": -2.5, "upper_mark_eV": -0.2}}, "shares_within_0.3_eV_of_the_valence_band_top_percent": {"Cl 3p": 98, "the rest": 2}, "shares_within_0.3_eV_of_the_conduction_band_bottom_percent": {"Cl 3p": 46, "Tl 6s": 43, "the rest": 11}, "shares_of_the_highest_filled_state_percent": {"Cl 3p": 99, "the rest": 1}, "shares_of_the_lowest_empty_state_percent": {"Cl 3p": 42, "Tl 6s": 41, "the rest": 17}}, "structure": {"cell": {"a": 13.186, "b": 7.868, "c": 12.403, "beta": 107.83}, "sites": [["Rb", "4e", 0.0952, 0.0486, 0.3588], ["Rb", "4e", 0.316, 0.5642, 0.2623], ["Rb", "4e", 0.3176, 0.0697, 0.1166], ["Tl", "2a", 0, 0, 0], ["Tl", "2d", 0.5, 0, 0.5], ["Cl", "4e", 0.099, 0.2227, 0.6076], ["Cl", "4e", 0.1228, 0.4985, 0.376], ["Cl", "4e", 0.1276, 0.6907, 0.6509], ["Cl", "4e", 0.3464, 0.7012, 0.0064], ["Cl", "4e", 0.348, 0.2086, 0.3932], ["Cl", "4e", 0.4987, 0.6404, 0.8075]], "relaxed_in": "r²SCAN+rVV10", "starting_structure": "a measured one from the Crystallography Open Database"}, "ground_state": {"method": "r²SCAN+rVV10", "program": "our DFT code", "energy_above_hull_meV_per_atom": 0, "magnetic_order": "none"}, "notes_on_the_results": {"notes": ["Part of Tl 6p lies far down, among the s bands, which pull its lower mark down to −13.5 eV, and can pull its centre too, which comes out at −6.45 eV, so neither is given as a value.", "The highest energy at which Rb 4p holds most of the states is −8.24 eV, and the next band begins 3.20 eV above that."]}, "run_times": {"this_property": ["Our DFT code, r²SCAN+rVV10 single point with density of states (40 atoms, 36 k-points, 175-point k-mesh for the density of states): 3.0 min on 16 vCPUs (AMD EPYC)."]}}